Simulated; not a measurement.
{"formula": "Ba6Mg11F34", "space_group": "P-1", "property": "relaxed structure and formation energy", "method": {"name": "r²SCAN", "program": "dft", "known_error": "On oxides and halides in our tests, it missed measured formation enthalpies by 0.07 eV per atom and volumes by 1% on average. Its competing phases and elements may have used any of our builds. Put on one zero, their energies agreed within 0.13 meV per atom in nine of ten, but about one magnetic run in fifty ended in another state."}, "notes": ["A learned potential took the relaxation's first steps, and DFT finished it. No distortion of lower symmetry was looked for, except any that an order of spins or orbitals brings, so the crystal may be unstable against one.", "The hull is built from a list of measured and predicted phases of these elements, in the same method. Most of those were relaxed by a learned potential and then loosely by DFT, which in a few left the potential's cell as it was.", "A label such as Ba1 counts that element's sites, in the structure's order.", "The formation energy is relative to bcc Ba, hcp Mg and F₂ molecules.", "Our list of phases has no other structure of this formula, so none was compared.", "The gap of a halide in r²SCAN is typically 25 to 35% too narrow, by our tests."], "values": {"formation_energy_eV_per_atom": -3.969, "energy_above_hull_meV_per_atom": 2, "cohesive_energy_eV_per_atom": 5.16, "band_gap_eV": 7.74, "gap_is_direct": true, "least_direct_gap_eV": 7.74, "density_g_per_cm3": 4.3, "volume_Å3_per_atom": 13.16, "magnetic_order": "none", "dimensions_of_bonding": 3, "is_polar": false, "nearest_neighbours_Å": {"Mg–F": 1.93, "Ba–F": 2.59}, "neighbours": {"Ba1": "10 F at 2.59 to 3.12 Å [1 more F at 3.27 Å]", "Ba2": "13 F at 2.60 to 3.46 Å", "Ba3": "12 F at 2.65 to 3.12 Å [BaF₁₂ anticuboctahedron; 1 more F at 3.66 Å]", "Mg1, Mg2, Mg3, Mg5 and Mg6": "6 F at 1.93 to 2.08 Å [MgF₆ octahedron, angles 81 to 103°]", "Mg4": "6 F at 1.93 to 2.05 Å [MgF₆ octahedron, angles 80 to 100°]", "F1": "2 Mg at 1.98 and 2.01 Å (170° apart) and 4 Ba at 2.99 to 3.34 Å", "F2, F5, F6 and F12": "2 Mg at 1.93 to 2.04 Å (128 to 137° apart) and 2 Ba at 2.69 to 3.04 Å", "F3": "3 Mg (1 at 1.98, 1 at 2.00 and 1 at 2.05 Å)", "F4": "2 Mg at 1.96 Å (160° apart) and 2 Ba at 2.90 and 2.93 Å", "F7": "3 Mg (1 at 2.04, 1 at 2.05 and 1 at 2.08 Å) and 2 Ba at 3.22 and 3.37 Å", "F8": "2 Mg at 1.98 and 2.00 Å (169° apart) and 3 Ba (1 at 2.96 and 2 at 3.12 Å)", "F9, F15 and F17": "2 Mg at 1.96 to 2.04 Å (99° apart) and 2 Ba at 2.70 to 2.92 Å", "F10 and F11": "2 Mg at 1.93 to 1.96 Å (100 to 102° apart) and 1 Ba at 2.59 to 2.76 Å", "F13 and F14": "1 Mg at 1.93 to 1.96 Å and 3 Ba at 2.62 to 2.81 Å", "F16": "1 Mg at 1.93 Å and 2 Ba at 2.60 and 2.65 Å"}, "shortest_distances_of_other_pairs_Å": {"Mg–Mg": 3.01, "Ba–Mg": 3.52}, "lowest_mixture_of_other_formulas": [{"formula": "Ba2Mg3F10", "space_group": "C2/m", "share_of_atoms": 0.735, "formation_energy_eV_per_atom": -3.988, "structure_is_from": "the Materials Project"}, {"formula": "Ba2Mg7F18", "space_group": "P-1", "share_of_atoms": 0.265, "formation_energy_eV_per_atom": -3.922, "structure_is_by_analogy": true}], "energy_above_that_mixture_meV_per_atom": 2}, "measured": ["Measured at an unlisted temperature: a = 7.508 Å, b = 9.919 Å, c = 10.035 Å, α = 81.54°, β = 72.40° and γ = 71.80° (Kerbe et al., Materials Research Bulletin 39, 343, 2004; COD 1536496). The relaxed volume is 0.7% smaller. In the measured cell, the relaxed fractional coordinates put every atom within 0.03 Å of its measured place.", "Measured: volume 13.25 Å³/atom (diffraction)."], "structure": {"cell": {"a": 7.495, "b": 9.895, "c": 10.016, "alpha": 81.48, "beta": 72.27, "gamma": 71.82}, "sites": [["Ba", "2i", 0.212, 0.6358, 0.8444], ["Ba", "2i", 0.3257, 0.3454, 0.5314], ["Ba", "2i", 0.3615, 0.0959, 0.2305], ["Mg", "1a", 0, 0, 0], ["Mg", "2i", 0.1071, 0.7504, 0.5103], ["Mg", "2i", 0.1836, 0.4877, 0.2076], ["Mg", "2i", 0.1905, 0.0043, 0.6848], ["Mg", "2i", 0.2696, 0.2549, 0.8918], ["Mg", "2i", 0.3036, 0.7525, 0.1997], ["F", "2i", 0.0512, 0.371, 0.3601], ["F", "2i", 0.0554, 0.8641, 0.6704], ["F", "2i", 0.0603, 0.8926, 0.174], ["F", "2i", 0.0729, 0.4016, 0.8172], ["F", "2i", 0.1164, 0.1445, 0.0257], ["F", "2i", 0.1424, 0.1367, 0.5258], ["F", "2i", 0.156, 0.6266, 0.3492], ["F", "2i", 0.1999, 0.3719, 0.0569], ["F", "2i", 0.2401, 0.8968, 0.8666], ["F", "2i", 0.2648, 0.8539, 0.3647], ["F", "2i", 0.3072, 0.62, 0.0754], ["F", "2i", 0.3209, 0.1349, 0.7346], ["F", "2i", 0.3283, 0.6127, 0.5662], ["F", "2i", 0.42, 0.3602, 0.245], ["F", "2i", 0.4429, 0.3681, 0.7693], ["F", "2i", 0.4443, 0.882, 0.5967], ["F", "2i", 0.4785, 0.8619, 0.0719]], "relaxed_in": "r²SCAN", "before_relaxation": {"source": "a measured one from the Crystallography Open Database", "space_group": "P-1", "cell": {"a": 7.508, "b": 9.919, "c": 10.035, "alpha": 81.54, "beta": 72.4, "gamma": 71.8}, "sites": [["Ba", "2i", 0.2147, 0.6363, 0.8438], ["Ba", "2i", 0.3282, 0.3445, 0.5315], ["Ba", "2i", 0.3611, 0.0948, 0.2305], ["Mg", "1a", 0, 0, 0], ["Mg", "2i", 0.1073, 0.7495, 0.5103], ["Mg", "2i", 0.1822, 0.487, 0.2083], ["Mg", "2i", 0.1898, 0.0047, 0.6844], ["Mg", "2i", 0.2681, 0.2556, 0.8924], ["Mg", "2i", 0.3044, 0.7518, 0.1989], ["F", "2i", 0.0512, 0.3706, 0.36], ["F", "2i", 0.0558, 0.8637, 0.6695], ["F", "2i", 0.0628, 0.8938, 0.1736], ["F", "2i", 0.0733, 0.4032, 0.8168], ["F", "2i", 0.1148, 0.1458, 0.0249], ["F", "2i", 0.1419, 0.1379, 0.5261], ["F", "2i", 0.1557, 0.6259, 0.3494], ["F", "2i", 0.199, 0.371, 0.058], ["F", "2i", 0.2394, 0.8976, 0.8664], ["F", "2i", 0.2664, 0.851, 0.3648], ["F", "2i", 0.3044, 0.6195, 0.0765], ["F", "2i", 0.3195, 0.1361, 0.735], ["F", "2i", 0.3275, 0.6119, 0.5665], ["F", "2i", 0.4179, 0.3599, 0.2452], ["F", "2i", 0.442, 0.3685, 0.7715], ["F", "2i", 0.4431, 0.8829, 0.5981], ["F", "2i", 0.4794, 0.8611, 0.0719]]}}, "notes_on_the_results": {"notes": ["Through its 10 F, Ba1 shares faces with 2 Ba and 1 Mg, edges with 3 Ba and 6 Mg, and corners with 1 Ba and 3 Mg. Through its 13 F, Ba2 shares faces with 3 Ba and 5 Mg, edges with 3 Ba and 3 Mg, and corners with 1 Ba and 3 Mg. Through its 12 F, Ba3 shares faces with 2 Ba and 4 Mg, edges with 3 Ba and 2 Mg, and corners with 2 Ba and 6 Mg. Through its 6 F, each Mg shares faces with 0 to 3 Ba, edges with 2 Ba and 1 to 3 Mg, and corners with 0 to 5 Ba and 2 to 4 Mg (Mg–F–Mg 128 to 172°).", "The relaxed crystal is itself among the listed phases, one from the Materials Project, and the Materials Project or the COD lists a sample in its space group.", "No moments survive from a start with parallel spins.", "The band gap is direct, at Γ. The valence bands are as high at the zone-boundary point k = (0.5, 0.5, 0.5), to within 0.01 eV. Here k is in the reciprocal axes of the conventional cell."]}, "run_times": {"relaxation_and_ground_state": ["The learned potential PET-MAD, first guess at the structure, which DFT may not use (51 atoms): 14 s on 4 vCPUs (AMD EPYC).", "r²SCAN single point, 2 runs (51 atoms): 72 s (18 k-points, spin-polarised) and 72 s (75 k-points) on 4 vCPUs.", "r²SCAN relaxation (51 atoms, 18 k-points, 4 steps): 95 s on 4 vCPUs (Intel Xeon Platinum 8488C).", "r²SCAN single point with band energies (51 atoms, 18 k-points, bands at 77 k-points): 40 s on 16 vCPUs (AMD EPYC).", "r²SCAN single point with band energies (51 atoms, 18 k-points, bands at 29 k-points): 58 s on 4 vCPUs (AMD EPYC 9R45).", "Together these used 31 vCPU-minutes."]}}